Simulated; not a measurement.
{"formula": "HgSe", "space_group": "F-43m", "property": "an insulator's band gap by Slater's half-occupation idea, a semilocal stand-in for GW", "method": {"name": "the DFT-1/2 method, starting from the crystal as relaxed in r²SCAN+rVV10", "program": "VASP 6.6.1; Quantum ESPRESSO 7.5 for the free atoms' tabulated potentials", "run_in": "PBEsol-1/2", "in_general": "Ferreira, Marques and Teles's method (2008) adds to PBEsol the change in an atom's potential on losing half an electron, cut off to give the widest gap. It is self-consistent, without spin–orbit coupling. Against Tran and Blaha's measured gaps (2017), ours average 0.3 eV too wide for 32 semiconductors (at worst 1.0), and too narrow for five wide-gap oxides (0.5), seven wide-gap halides (1.0), and copper(I) oxide and halides (0.9). Quantum ESPRESSO's atomic code gives that change in the potential, and VASP the levels. Our own scripts trim the change, add it to the PAW data, choose the shells and radii, and find the band edges.", "caveats": ["Its base functional and its rule for d shells were kept here partly because the alternatives overshot measured gaps further, and this crystal may have been among those compared."]}, "caution": "Some of these results are doubtful; see the notes after them.", "values": {"band_gap_in_PBEsol-1/2_in_eV": 0.63, "excess_of_the_least_direct_gap_over_the_band_gap_in_PBEsol-1/2_in_eV": 0}, "structure": {"cell": {"a": 6.144}, "sites": [["Hg", "4a", 0, 0, 0], ["Se", "4c", 0.25, 0.25, 0.25]], "relaxed_in": "r²SCAN+rVV10", "starting_structure": "a measured one from the Crystallography Open Database"}, "notes_on_the_results": {"notes": ["Band gap in PBEsol-1/2, by VASP, on the structure that r²SCAN+rVV10 gave: 0.63 eV, direct, at Γ. The crystal's ground state gave it no gap, and this method can open one in a real semimetal too, since it overshoots most semiconductors' gaps and leaves out spin–orbit coupling. In our tests it gave two of four real semimetals about 0.6 eV.", "In plain PBEsol, the valence top's projection on the atoms' orbitals is 72% Se p and 23% Hg d. Hg 5d came to hold a quarter of it once another shell had been corrected. Half an electron was taken from each of Se 4p and Hg 5d.", "The radii were scanned on a coarser k-mesh, where plain PBEsol gives no gap. With Se 4p's potential cut off at 1.69, 1.98 and 2.31 Å, the gap is 0.41, 0.62 and 0.46 eV, against 0.00 without it, so 2.00 Å was taken, at the peak of a curve through those. With Hg 5d's potential cut off at 0.78, 0.91 and 1.07 Å, the gap is 0.56, 0.62 and 0.55 eV, against 0.13 without it, so 0.91 Å was taken.", "With the correction, the projection is 72% Se p and 25% Hg d at the valence top, and 63% Hg s and 37% Se s at the conduction bottom. Only 55% of the bottom projects on the atoms' orbitals, so much of it lies outside their spheres, which those shares don't show.", "Band gap in r²SCAN+rVV10 itself, by our DFT code in the ground state: none, or under 0.05 eV, as the valence and conduction bands touch or nearly do. Both edges are at Γ. The bands cross or nearly do, for instance at Γ."], "on_the_method": {"caveats": ["The crystal's ground state gave it no gap, and this method can open one in a real semimetal too, since it overshoots most semiconductors' gaps and leaves out spin–orbit coupling. In our tests it gave two of four real semimetals about 0.6 eV."]}}, "run_times": {"this_calculation": ["VASP, PBEsol-1/2 ground state and band-edge search, with the coarser runs that choose the correction (2 atoms, 7×7×7 k-mesh): 1.8 min on 16 vCPUs (AMD EPYC)."]}}